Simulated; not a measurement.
{"material": "amorphous Sn₅₃Ga₃₈Zn₉ oxide", "nominal_atomic_percent": {"Ga": 13.97, "O": 63.24, "Sn": 19.49, "Zn": 3.31}, "how_its_cells_were_made": "The learned potential PET-MAD-S 1.6 cooled 6 melts of about 100 atoms (starting temperature 3300 to 4000 K) at 72 to 88 K/ps, with its pressure corrected to DFT's, to 45% of their starting temperature, and then to 300 K in a few ps. VASP, in r²SCAN+rVV10 without spin, then relaxed each glass's atoms and volume at 0 K. Springs kept the hot anions from pairing. So fast a quench leaves more disorder than a real glass has, and the composition may really crystallise or unmix.", "cell": "Number 5 of 6. One cell's values scatter about the glass's.", "atoms_in_the_cell": {"Ga": 14, "O": 62, "Sn": 19, "Zn": 3}, "structure": {"method": "A learned potential's quench, last relaxed in r²SCAN+rVV10 by our DFT code.", "cubic_cell_side_angstrom": 10.496, "positions_angstrom": {"Ga": [[0.75, 3.04, 9.21], [5.15, 2.71, 5.92], [10.41, 6.29, 10.48], [9.87, 2.33, 4.87], [4.54, 5.59, 1.39], [3.2, 3.8, 3.83], [3.05, 5.96, 5.86], [3.73, 8.74, 3.13], [2.17, 2.95, 6.7], [5.61, 5.36, 7.77], [9.2, 0.4, 9.62], [7.87, 7.96, 3.26], [4.39, 2.89, 10.08], [8.75, 4.76, 2.86]], "O": [[4.55, 1.84, 1.24], [10.11, 3.29, 2.89], [8.39, 3.92, 1.17], [8.62, 6.43, 10.11], [4.34, 7.28, 2.09], [10.41, 5.9, 1.95], [0.13, 8.17, 0.4], [7.81, 1.38, 8.89], [4.82, 1.51, 8.88], [6.32, 7.1, 7.54], [4.3, 9.36, 4.8], [3.33, 4.1, 5.64], [7.1, 7.35, 5.06], [5.98, 9.91, 10.17], [0.02, 9.96, 8.84], [9.14, 6.24, 7.34], [3.6, 1.66, 6.45], [7.26, 9.7, 3.6], [0.82, 3.32, 5.48], [5.67, 3.99, 0.74], [2.09, 9.36, 7.6], [9.34, 1.17, 6.4], [1.45, 1.55, 7.84], [2.69, 10.28, 10.17], [7.25, 1.64, 2.09], [10.06, 1.96, 10.25], [1.11, 6.72, 9.01], [1.3, 0.24, 5.13], [7.06, 4.29, 8.54], [6.97, 9.54, 6.49], [2.32, 2.81, 2.54], [9.86, 3.62, 8.0], [8.07, 9.13, 8.8], [0.49, 4.47, 10.43], [0.64, 0.62, 1.7], [4.53, 6.71, 4.97], [8.69, 3.6, 5.68], [5.87, 4.47, 6.11], [6.51, 1.76, 6.69], [9.59, 5.6, 4.42], [5.7, 6.34, 10.48], [7.14, 3.85, 3.69], [1.83, 4.23, 8.02], [2.06, 5.28, 3.36], [2.46, 2.51, 10.24], [4.71, 9.62, 7.66], [1.87, 8.25, 3.43], [3.82, 6.38, 7.47], [3.37, 7.68, 9.9], [4.73, 4.69, 3.07], [9.5, 0.89, 3.71], [4.82, 9.69, 1.87], [2.92, 5.14, 0.64], [7.43, 6.18, 2.78], [7.17, 8.3, 1.39], [4.4, 4.36, 8.89], [9.77, 8.35, 3.37], [9.62, 8.98, 6.08], [4.65, 2.3, 4.13], [2.74, 0.02, 2.97], [8.66, 10.49, 0.85], [1.26, 6.32, 5.74]], "Sn": [[0.64, 9.96, 3.36], [0.38, 10.35, 6.89], [9.35, 1.81, 1.68], [8.23, 7.93, 7.13], [6.39, 0.09, 8.27], [7.31, 5.0, 10.41], [0.6, 6.74, 3.75], [2.63, 1.12, 1.28], [3.24, 0.45, 8.25], [5.33, 8.29, 6.13], [10.2, 4.94, 6.33], [5.07, 8.25, 0.38], [2.85, 5.69, 9.12], [5.8, 2.91, 2.5], [6.75, 10.26, 1.69], [1.54, 8.67, 9.54], [6.25, 5.58, 4.41], [8.11, 2.8, 7.44], [1.27, 4.33, 1.74]], "Zn": [[8.25, 10.35, 5.14], [8.6, 8.36, 0.07], [3.34, 0.57, 4.79]]}}, "density": {"method": "The volume that VASP's r²SCAN+rVV10 gave after the learned potential's quench.", "known_error": "It was 4% from the measured density (root mean square) in 45 oxide glasses and dense films.", "g_per_cm3": 6.35}, "thermal_conductivity": {"method": "Calculated by the harmonic theory of Allen and Feldman, in r²SCAN+rVV10 without spin, by our plane-wave PAW DFT code. That relaxed the cell's atoms again at its volume, to 0.003 eV/Å, and found its force constants by perturbation theory, at 500 eV and Γ. They were interpolated to 4×4×4 wavevectors, with the long-ranged forces of the Born charges. A mode's diffusivity sums its couplings to the others by the heat flux, and we gave that sum's delta function a Gaussian's standard deviation of 1.2 meV, which is four spacings of the lower half of the modes. The modes have Bose–Einstein statistics, and the structure is frozen at every temperature. Anharmonicity, the long free paths of sound waves, any electrons' heat and a film's interfaces are left out.", "known_error": "It usually reads low, and it failed its check on films. For about 55 bulk oxide glasses at room temperature, it gave a median 0.8 of the measured value, and 0.65 to 1.1 for eight in ten. About a quarter of those were measured as diffusivities, which we multiplied by our own heat capacities. For 19 oxide and nitride films the median was 0.8 too, but that range was 0.5 to 1.6, and it predicted the changes between one laboratory's films no better than assuming none. In–Zn and In–Ga–Zn oxides read 0.45 to 0.75, and no oxide of Hf or Zr could be checked. Other temperatures are nearly unchecked, and the cold values can be much lower still, as Si₃N₄'s was at 100 K.", "at_300_k_w_per_m_k": 0.887, "along_x_y_and_z_at_300_k_w_per_m_k": [0.879, 0.939, 0.844], "by_temperature_w_per_m_k": {"100 K": 0.451, "150 K": 0.619, "200 K": 0.74, "250 K": 0.826, "300 K": 0.887, "400 K": 0.962, "500 K": 1.0, "600 K": 1.03}}, "dielectric_response": {"method": "Perturbation theory in r²SCAN+rVV10 by our DFT code, on a shifted 2×2×2 mesh, with the ions' part from the harmonic modes at Γ. One soft mode can dominate that part in a cell.", "known_error": "These weren't themselves checked against measurements. In 356 oxide cells both constants were a median 2% above those of a method in VASP, whose static constant erred by about 25% against measured oxides. That one was 1.6 to 1.8 times too high for five of nine films with much La or Zr, and only 0.4 to 0.6 of the four highest measured constants, those of Nb₂O₅, SrTa₂O₆, LaLuO₃ and a bismuth borate.", "electronic_dielectric_constant": 4.16, "static_dielectric_constant": 13.5, "mean_born_charges_e": {"Ga": 3.1, "O": -2.07, "Sn": 4.12, "Zn": 2.27}}, "run_times": ["r²SCAN+rVV10 relaxation, perturbation theory with a field and Allen–Feldman sums in our DFT code (98 atoms): 578 s on 16 vCPUs (AMD EPYC)."]}